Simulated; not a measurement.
{"formula": "CaZnGe2O6", "space_group": "C2/c", "property": "point defect", "of": {"defect": "Ca vacancy"}, "method": {"name": "HSE06 supercell at one k-point, with the atoms held where r²SCAN left them after a search in PBEsol, and corrected for its size", "program": "VASP 6.6.1, with our DFT code for the band gap and the permittivities, and pydefect 0.10.1 for the correction", "known_error": "This sort of defect wasn't checked systematically, but donors' levels deeper than 0.1 eV were 0.3 eV from measured ones on average, and anion vacancies' 0.5 eV; it binds localised holes less deeply than our study in r²SCAN, by up to 2 eV in the widest gaps."}, "notes": ["Charges from +2 to −2 were calculated, in a supercell of 80 atoms whose images lie 10.2 Å apart. There, at one mean-value k-point, away from Γ, VASP relaxed 37 defect structures with PBEsol, and then, with r²SCAN, the best at each charge that the defect held. A relaxation stops, often at its first step in the second functional, once it is predicted to gain under 4 meV more in the first or 8 meV in the second, and that gain is counted. One that runs out of steps may have up to 50 meV left. The size correction (after Kumagai and Oba) uses a static permittivity of 9.9 to 10.4 by axis.", "Only the nearest neighbours are listed, so longer bonds may be left out.", "The remaining notes are on the crystal's structure and ground state.", "The gap in r²SCAN is typically 20 to 30% too narrow, by our tests."], "caution": "Some of these results are doubtful; see the notes after them.", "structure": {"cell": {"a": 10.173, "b": 8.958, "c": 5.434, "beta": 105.26}, "sites": [["Ca", "4e", 0, 0.1956, 0.25], ["Zn", "4e", 0, 0.5916, 0.25], ["Ge", "8f", 0.2157, 0.0986, 0.7732], ["O", "8f", 0.1085, 0.4076, 0.1343], ["O", "8f", 0.1372, 0.2631, 0.6564], ["O", "8f", 0.1413, 0.0294, 0.0153]], "relaxed_in": "r²SCAN", "starting_structure": "a measured one from the Crystallography Open Database"}, "values": {"host_band_gap_eV": 4.5, "stable_charges": [2, 0, -1, -2], "further_charges_may_be_stable": true, "transition_levels": [{"charges": "+2/0", "above_valence_band_eV": 0.6, "below_conduction_band_eV": 3.9}, {"charges": "0/-1", "above_valence_band_eV": 0.81, "below_conduction_band_eV": 3.69}, {"charges": "-1/-2", "above_valence_band_eV": 1.12, "below_conduction_band_eV": 3.38}]}, "ground_state": {"method": "r²SCAN", "program": "our DFT code", "energy_above_hull_meV_per_atom": 10, "magnetic_order": "none"}, "notes_on_the_results": {"notes": ["VASP then ran HSE06 on four of the defect's structures and on the perfect cell, with the atoms held. Those are the states that were stable in r²SCAN or might become so, and the hybrid hasn't tested any other charge. The valence-band top is the perfect cell's highest level, moved by r²SCAN's step from its k-point to the true top, and the gap of 4.5 eV is HSE06's by our DFT code.", "As the Fermi level rises through the gap, the defect's charge goes from +2 to 0, then −1, then −2. (+2/0) lies 0.60 eV above the valence-band top and 3.90 eV below the conduction-band bottom. It takes more than one electron at once, and there the charge +1 lies at most 0.60 eV higher (which is what a free hole adds to the charge of 0), so the size of any negative U isn't known. (0/−1) lies 0.81 eV above the valence-band top and 3.69 eV below the conduction-band bottom. (−1/−2) lies 1.12 eV above the valence-band top and 3.38 eV below the conduction-band bottom.", "Counting from the valence-band top, the study from r²SCAN's energies, in the same gap, has (+2/−1) unsettled at 0.44 eV; (−1/−2) at 1.52 eV. That study's energy at a charge of −1 isn't plain r²SCAN's, whose self-interaction tends to spread a carrier. The trapped hole's energy is taken from its orbital, as calculated in the same structure without that carrier.", "At a charge of −2, its 8 nearest O (at first 2.36 to 2.67 Å away) move by 0.1 to 0.4 Å outwards. At a charge of −1, with one unpaired electron and 79% of the atoms' spin on one O, its 8 nearest O (at first 2.36 to 2.67 Å away) move by up to 0.4 Å outwards. At a charge of 0, one O atom nearby moves 1.3 Å, and then has 1 O at 1.52 Å. At a charge of +2, one O atom nearby moves 2.0 Å, into the empty site, and then has 2 O at 1.51 Å, while one other O atom moves 1.4 Å towards the site.", "At a charge of +2, HSE06 leaves a force of 1.7 eV/Å, net of any in the perfect cell, on an atom, so that state might gain up to some tenths of an eV by relaxing. With self-interaction taken out, the study in r²SCAN traps a hole 1.52 eV from the valence-band top, at a charge of −1. Methods can differ by half an eV or more on such a carrier, even on one structure.", "At a charge of +2 at least one starting structure didn't settle, or rearranged the whole cell, and is left out. At a charge of 0 or above, the vacancy's holes can bond the anions around it in many ways. So further starting structures brought those anions together, or moved one towards the empty site. The most promising new structures, if any, were also relaxed in r²SCAN, and count where it finds them clearly lower. A still lower one isn't ruled out.", "The study in r²SCAN has these doubts, which the hybrid hasn't tested. With the Fermi level at the valence-band top, Zn on Ca's site and a distant vacancy of Zn together cost 1.9 eV less, so there this vacancy may turn into such a pair.", "In the study in r²SCAN, the last hole at a charge of +2 is bound hardly more deeply, if at all, than one that traps itself in the perfect crystal, which gains 0.47 eV with its self-interaction avoided. So it may belong or pass to the host, and that charge may not be stable. HSE06 often makes so wide a gap too narrow, by a few tenths of an eV or, in the widest, by over 2 eV, so levels may lie further from one edge or both than is given, and one just inside the true gap may be missed."]}, "run_times": {"this_property": ["Our DFT code, r²SCAN single point (20 atoms, 45 k-points): 20 s on 4 vCPUs (Intel Xeon Platinum 8488C).", "Our DFT code, HSE06 single point with band energies (20 atoms, 30 k-points, bands at 1 k-point): 74 s on 16 vCPUs (Intel Xeon).", "Our DFT code, r²SCAN single point with band energies (20 atoms, 90 k-points, bands at 4 k-points): 11 s on 4 vCPUs (AMD EPYC).", "Our DFT code, r²SCAN DFPT Γ-point phonons, permittivity and Born charges with their ground state (20 atoms, 45 k-points, further k-points of its own for the field's response): 44 s on 16 vCPUs (AMD EPYC).", "pydefect, finite-size charge corrections, 36 runs: 1 to 5 s each on 4 vCPUs, summing to 91 s.", "Its runs, timed or not, include those on the perfect crystal, and the semilocal search for the defect's structures."]}}